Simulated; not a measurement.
{"formula": "Ca3GeO", "space_group": "Pm-3m", "property": "point defect", "of": {"defect": "O vacancy"}, "method": {"name": "DD-RSH-CAM supercell at one k-point, with the atoms held where r²SCAN left them after a search in PBEsol, and corrected for its size", "program": "VASP 6.6.1, with our DFT code for the band gap and the permittivities, and pydefect 0.10.1 for the correction", "known_error": "Seven anion vacancies' levels were 0.2 eV from measured ones on average."}, "notes": ["Those differ slightly, which adds to the error of any difference between the runs, and can by itself fail a check.", "In our tests on nine oxides of Zn, Cd or main-group metals, DD-RSH-CAM's gap was always wider than the measured one, by 0.7 eV on average. So this gap may be too wide, and levels may lie nearer one edge or both than is given.", "The remaining notes are on the crystal's structure and ground state.", "A measured crystal that otherwise matches it is reported with a distortion to a lower symmetry, which the calculated one lacks."], "caution": "Some of these results are doubtful; see the notes after them.", "structure": {"cell": {"a": 4.705}, "sites": [["Ca", "3c", 0, 0.5, 0.5], ["Ge", "1a", 0, 0, 0], ["O", "1b", 0.5, 0.5, 0.5]], "relaxed_in": "r²SCAN", "starting_structure": "a calculated one from the Materials Project"}, "values": {"host_band_gap_eV": 0.34, "stable_charges": [0], "further_charges_may_be_stable": true, "transition_levels": []}, "ground_state": {"method": "r²SCAN", "program": "our DFT code", "energy_above_hull_meV_per_atom": 0, "magnetic_order": "none"}, "notes_on_the_results": {"notes": ["Charges from +2 to 0 were calculated, in a supercell of 50 atoms whose images lie 10.5 Å apart. There, at one mean-value k-point, away from Γ, VASP relaxed six defect structures with PBEsol, and then, with r²SCAN, the best at each charge that the defect held. A relaxation stops, often at its first step in the second functional, once it is predicted to gain under 4 meV more in the first or 8 meV in the second, and that gain is counted. One that runs out of steps may have up to 50 meV left. The size correction (after Kumagai and Oba) uses a static permittivity of 31, from our DFT code's perturbation theory with r²SCAN. That functional gives this crystal a direct gap of only 0.24 eV, so the permittivity is a rough one, from a coarse k-mesh that avoids the points of high symmetry.", "VASP then ran DD-RSH-CAM on two of the defect's structures and on the perfect cell, with the atoms held. Those are the states that were stable in r²SCAN or might become so, and the hybrid hasn't tested any other charge. The valence-band top is the perfect cell's highest level, moved by r²SCAN's step from its k-point to the true top, and the gap of 0.3 eV is DD-RSH-CAM's by our DFT code. DD-RSH-CAM's share of exact exchange falls from 100% at short range to 6% at long range, which is the inverse of the crystal's electronic permittivity, and is half way between at 0.4 Å.", "The defect is neutral at every Fermi level, with no level found in the gap. No positive state was found to be stable in the gap (though the crossing (+1/0) lies only 0.11 eV inside the valence band). No negative state was found to be stable in the gap.", "Counting from the valence-band top, the study from r²SCAN's energies, in HSE06's gap of 0.5 eV, has no level in the gap.", "At a charge of 0, its 6 nearest Ca (at first 2.35 Å away) move about 0.05 Å outwards.", "No run was made at a negative charge, since the search stops where PBEsol shows no level of the defect's own for more electrons, so such a state isn't ruled out.", "Another form of this crystal is 2 meV per atom lower, so this one may be unstable to a distortion that this supercell can't hold.", "The remaining notes are on the crystal's structure and ground state.", "In r²SCAN, a gap as narrow as this crystal's is often half the real one, or less."]}, "run_times": {"this_property": ["Our DFT code, r²SCAN DFPT permittivity and Born charges with their ground state (5 atoms, 500 k-points, 22×22×22 k-mesh for the density and further k-points of its own for the field's response): 45 s on 4 vCPUs (AMD EPYC).", "Our DFT code, RPA@r²SCAN dielectric matrix at one q-point with its ground state (5 atoms, 4 k-points, 935 empty bands, 150 eV screening cutoff): 5 s on 16 vCPUs (AMD EPYC).", "Our DFT code, DD-RSH-CAM single point (5 atoms, 128 k-points): 15 s on 16 vCPUs (AMD EPYC).", "Our DFT code, DD-RSH-CAM's screened stand-in single point with band energies, 4 runs (5 atoms, 128 k-points, bands at 2 k-points): 12 to 25 s each on 16 vCPUs (AMD EPYC), summing to 74 s.", "Our DFT code, r²SCAN single point (5 atoms, 5×5×5 k-mesh): 4 s on 4 vCPUs (AMD EPYC).", "Our DFT code, HSE06 single point (5 atoms, 128 k-points): 9 s on 16 vCPUs (AMD EPYC).", "Our DFT code, HSE06 single point with band energies (5 atoms, 128 k-points, bands at 2 k-points): 20 s on 16 vCPUs (AMD EPYC).", "Our DFT code, r²SCAN single point with band energies (5 atoms, 256 k-points, bands at 4 k-points): 6 s on 4 vCPUs (AMD EPYC).", "Our DFT code, r²SCAN DFPT permittivity and Born charges with their ground state (5 atoms, 5×5×5 k-mesh): 36 s on 4 vCPUs (AMD EPYC).", "Our DFT code, r²SCAN DFPT Γ-point phonons with their ground state (5 atoms, 5×5×5 k-mesh): 2.2 min on 4 vCPUs (AMD EPYC).", "pydefect, finite-size charge corrections, 7 runs: 2 to 3 s each on 4 vCPUs (AMD EPYC), summing to 15 s.", "Its runs, timed or not, include those on the perfect crystal, and the semilocal search for the defect's structures."]}}